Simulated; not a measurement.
{"formula": "Bi2S2BrCl", "space_group": "Pmm2", "property": "band gap", "method": {"name": "HSE06, without phonons or spin–orbit coupling, but for the values that name the coupling", "program": "dft", "known_error": "In our tests on 56 compounds of Tl, Pb or Bi, HSE06 without spin–orbit coupling missed the measured gap by 0.5 eV on average, and was usually too wide."}, "notes": ["HSE06's band edges were sought on its k-mesh, at points where the ground state's bands lie at or near their edges, and where its own levels pointed to a narrower gap. So a place that symmetry doesn't fix is usually taken from those bands, and is only rough.", "The change that spin–orbit coupling makes to the gap is from HSE06 made self-consistent with it.", "In our tests on 16 gaps under 4 eV, HSE06 with the coupling was 0.2 eV narrower than measured on average, and it can be 1 eV narrower in an ionic crystal.", "Coordinates of k are in the reciprocal axes of the conventional cell."], "caution": "The crystal's structure or ground state is in some doubt; see the notes after the results.", "values": {"band_gap_eV": 2.13, "gap_type": "indirect", "valence_top_at": "near k = (0.25, 0, 0.5)", "conduction_bottom_at": "zone-boundary point k = (0.5, 0.5, 0)", "least_direct_gap_eV": 2.3, "least_direct_gap_at": "zone-boundary point k = (0.5, 0.5, 0)", "band_gap_with_spin_orbit_eV": 1.43, "least_direct_gap_with_spin_orbit_eV": 1.72}, "structure": {"cell": {"a": 4.106, "b": 5.537, "c": 7.663}, "sites": [["Bi", "1a", 0, 0, 0], ["Bi", "1d", 0.5, 0.5, 0.3125], ["S", "1b", 0, 0.5, 0.0653], ["S", "1c", 0.5, 0, 0.2482], ["Br", "1b", 0, 0.5, 0.579], ["Cl", "1c", 0.5, 0, 0.7574]], "relaxed_in": "r²SCAN+rVV10", "starting_structure": "a calculated one, made by putting other elements into a structure from the Materials Project or the Crystallography Open Database and relaxing it with the learned potential PET-OMat"}, "ground_state": {"method": "r²SCAN+rVV10", "program": "dft", "energy_above_hull_meV_per_atom": 61, "band_gap_eV": 1.76, "band_gap_with_spin_orbit_eV": 1.08, "magnetic_order": "none"}, "notes_on_the_results": {"notes": ["The remaining notes are on the crystal's structure and ground state.", "The crystal's relaxation moved far from the starting structure."]}, "run_times": {"this_property": ["HSE06 single point with band energies, 2 runs (6 atoms): 13 s (24 k-points, bands at 3 k-points) and 27 s (64 k-points, bands at 5 k-points) on 16 vCPUs (Intel Xeon).", "HSE06+SOC single point with band energies (6 atoms, 24 k-points, bands at 3 k-points): 24 s on 16 vCPUs (AMD EPYC).", "Together these used 17 vCPU-minutes."]}}